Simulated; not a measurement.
{"formula": "Ta2O3(TeO3)2", "space_group": "P2_1/c", "property": "point defect", "of": {"defect": "V on Ta's site", "site": ["Ta", "4e", 0.3671, 0.0042, 0.5986]}, "method": {"name": "DD-RSH-CAM supercell at one k-point, with the atoms held where r²SCAN left them after a search in PBEsol, and corrected for its size", "program": "Our DFT code for the hybrid's energies, with VASP 6.6.1 for the search and the defect's orbitals, our DFT code for the band gap and the permittivities, and pydefect 0.10.1 for the correction", "known_error": "Only four levels of V to Ni in semiconductors were checked, which were 0.5 eV from measured ones on average and up to 1.2. Those checks against measurement, and any on this hybrid's levels in the notes, took its energies from VASP, and weren't repeated with our DFT code's, which are used here."}, "notes": ["Where V has a partly filled d or f shell, its levels are less sure, since its structures and spins come from semilocal functionals, and a hybrid too can misplace such a shell.", "An electron that might trap itself beside it wasn't sought. Only the nearest neighbours are listed, so longer bonds may be left out.", "The remaining notes are on the crystal's structure and ground state.", "In a wide-gap oxide of Ti, V, Nb, Ta, Mo or W, the gap in r²SCAN is typically 0 to 15% below the measured edge of absorption, by our tests."], "caution": "Some of these results are doubtful; see the notes after them.", "structure": {"cell": {"a": 7.155, "b": 7.557, "c": 14.731, "beta": 102.78}, "sites": [["Ta", "4e", 0.0538, 0.2011, 0.9329], ["Ta", "4e", 0.3671, 0.0042, 0.5986], ["Te", "4e", 0.1292, 0.6367, 0.8162], ["Te", "4e", 0.461, 0.064, 0.8338], ["O", "2a", 0, 0, 0], ["O", "2d", 0.5, 0, 0.5], ["O", "4e", 0.0946, 0.5923, 0.6886], ["O", "4e", 0.1142, 0.0977, 0.3531], ["O", "4e", 0.1751, 0.6705, 0.0526], ["O", "4e", 0.2076, 0.196, 0.5439], ["O", "4e", 0.2771, 0.0487, 0.7202], ["O", "4e", 0.2845, 0.065, 0.9104], ["O", "4e", 0.3986, 0.657, 0.8327], ["O", "4e", 0.4803, 0.1914, 0.3284]], "relaxed_in": "r²SCAN", "starting_structure": "a measured one from the Crystallography Open Database"}, "values": {"host_band_gap_eV": 5.86, "stable_charges": null, "transition_levels": [{"charges": "+3/0", "above_valence_band_eV": null, "below_conduction_band_eV": null}, {"charges": "0/-1", "above_valence_band_eV": null, "below_conduction_band_eV": null}, {"charges": "-1/-2", "above_valence_band_eV": 3.28, "below_conduction_band_eV": 2.58}, {"charges": "-2/-4", "above_valence_band_eV": 5.46, "below_conduction_band_eV": 0.4}]}, "ground_state": {"method": "r²SCAN", "program": "our DFT code", "energy_above_hull_meV_per_atom": 0, "magnetic_order": "none"}, "notes_on_the_results": {"notes": ["Charges from +4 to −4 were calculated, in a supercell of 104 atoms whose images lie 10.4 Å apart. There, at one mean-value k-point, away from Γ, VASP relaxed 48 defect structures with PBEsol, and then, with r²SCAN, the best at each charge that the defect held. A relaxation stops, often at its first step in the second functional, once it is predicted to gain under 4 meV more in the first or 8 meV in the second, and that gain is counted. One that runs out of steps may have up to 50 meV left. The size correction (after Kumagai and Oba) uses a static permittivity of 20 to 27 by axis. Of two sites it is on the one that is lowest at a charge of 0, by 0.34 eV in PBEsol. Its other charges were started only there, and on another site its levels may differ.", "VASP then ran DD-RSH-CAM on nine of the defect's structures and on the perfect cell, with the atoms held. Those are the states that were stable in r²SCAN or might become so, with any other spin that lay lowest in PBEsol but that neither of the two could hold, and the hybrid hasn't tested any other charge. The valence-band top is the perfect cell's highest level, moved by r²SCAN's step from its k-point to the true top, and the gap of 5.9 eV is DD-RSH-CAM's by our DFT code. These values leave out spin–orbit coupling, which narrows the ground state's gap by 0.10 eV. DD-RSH-CAM's share of exact exchange falls from 100% at short range to 23% at long range, which is the inverse of the crystal's electronic permittivity, and is half way between at 0.4 Å. Where a band edge is made of d levels whose shell isn't full, DD-RSH-CAM's gap can be far too wide: by 1 to 3 eV in the monoxides from MnO to NiO (Liu et al., 2020, J. Phys.: Condens. Matter 32, 015502). In our tests it is 0.7 eV too wide in TiO₂, whose shell is empty, and in LiCoO₂, whose cobalt has no moment, it is 6.5 eV where HSE06 gives 4.2. Our DFT code then ran each of VASP's DD-RSH-CAM supercells again, with its own PAW files, starting from VASP's spins, and sought no other spin. The hybrid's energies and forces, the potentials for its size corrections and the perfect cell's levels are all our DFT code's. VASP's runs give only the shapes and heights of the defect's orbitals, which decide whether a state counts, and the atoms' shares of the spin.", "A charge between +3 and 0 may be stable too. (−1/−2) lies 3.28 eV above the valence-band top and 2.58 eV below the conduction-band bottom. (−2/−4) lies 5.46 eV above the valence-band top and 0.40 eV below the conduction-band bottom. It takes more than one electron at once (negative U), and there the charge −3 lies 0.70 eV higher.", "At a charge of 0, it has 6 O at 1.73 to 2.22 Å, where Ta had 6 O at 1.90 to 2.10 Å. At a charge of −1, with one unpaired electron and 92% of the atoms' spin on one V, it has 6 O at 1.76 to 2.21 Å, where Ta had 6 O at 1.90 to 2.10 Å. At a charge of −2, with two unpaired electrons and 95% of the atoms' spin on one V, it has 6 O at 1.90 to 2.10 Å, where Ta had 6 O at 1.90 to 2.10 Å. At a charge of +3, with one unpaired electron and 91% of the atoms' spin on two O, it has 5 O at 1.67 to 2.06 Å, where Ta had 6 O at 1.90 to 2.10 Å (of which 1 O is now 2.15 Å away), and lies 0.6 Å off the site, and 2 O atoms have moved 0.7 to 0.8 Å off their sites, and two O have formed a bond of 1.34 Å. At a charge of −4, with two unpaired electrons and 94% of the atoms' spin on one V, it has 6 O at 1.90 to 2.15 Å, where Ta had 6 O at 1.90 to 2.10 Å, and one O atom has moved 0.9 Å away from the defect's site.", "At a charge of +3, DD-RSH-CAM leaves a force of 3.1 eV/Å, net of any in the perfect cell, on an atom, so that state might gain up to some tenths of an eV by relaxing.", "In the study in r²SCAN, the last hole at a charge of +3 is bound hardly more deeply, if at all, than one that traps itself in the perfect crystal, which gains 0.71 eV with its self-interaction avoided. So it may belong or pass to the host, and that charge may not be stable. In the study in r²SCAN, the last electron at a charge of −4 is bound hardly more deeply, if at all, than one that traps itself in the perfect crystal, which gains 0.43 eV with its self-interaction avoided. So it may belong or pass to the host, and that charge may not be stable.", "With two or more holes, this defect may have a lower structure than the search found, since the atoms around it can then bond or move in more ways than were tried. So the values that this is likeliest to change aren't given, and the others are for the structures that were found."]}, "run_times": {"this_property": ["Our DFT code, r²SCAN DFPT permittivity and Born charges with their ground state (52 atoms, 18 k-points, further k-points of its own for the field's response): 6 s on one H100 GPU.", "Our DFT code, RPA@r²SCAN dielectric matrix at one q-point with its ground state (52 atoms, 2 k-points, 3,240 empty bands, 100 eV screening cutoff): 9.8 min on 16 vCPUs (Intel Xeon).", "Our DFT code, DD-RSH-CAM single point (52 atoms, 8 k-points): 5.1 min on 32 vCPUs (Intel Xeon).", "Our DFT code, DD-RSH-CAM's screened stand-in single point with band energies (52 atoms, 8 k-points, bands at 2 k-points): 5.0 min on 32 vCPUs (Intel Xeon).", "Our DFT code, r²SCAN single point (52 atoms, 18 k-points): 15 s on 16 vCPUs (Intel Xeon).", "Our DFT code, HSE06 single point with band energies (52 atoms, 8 k-points, bands at 2 k-points): 2.1 min on 32 vCPUs (AMD EPYC).", "Our DFT code, r²SCAN single point with band energies (52 atoms, 24 k-points, bands at 4 k-points): 11 s on 16 vCPUs (AMD EPYC).", "Our DFT code, r²SCAN DFPT Γ-point phonons, permittivity and Born charges with their ground state (52 atoms, 18 k-points, further k-points of its own for the field's response): 2.8 min on 16 vCPUs (AMD EPYC).", "pydefect, finite-size charge corrections, 67 runs: 1 to 8 s each on 4 vCPUs (AMD EPYC), summing to 2.9 min.", "pydefect, finite-size charge corrections, 8 runs: 3 to 4 s each on 16 vCPUs (AMD EPYC), summing to 29 s.", "Our DFT code, DD-RSH-CAM single point of a supercell, 5 runs (104 atoms, 1 k-point): from 7.5 min to 52 min (spin-polarised) on 4 vCPUs (Intel Xeon), summing to 2.6 h.", "Our DFT code, DD-RSH-CAM single point of a supercell, 5 runs (104 atoms, 1 k-point, spin-polarised): 8.1 to 44 min each on 16 vCPUs (Intel Xeon), summing to 2.0 h.", "Its runs, timed or not, include those on the perfect crystal, and the semilocal search for the defect's structures."]}}